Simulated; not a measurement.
{"molecule": "BCl3(NHMe2)", "what": "The cross section and rate for the ionisation of trichloro(dimethylamine)boron by electrons, with its polarisability, in the gas", "formula": "C2H7BCl3N", "ligands": {"NHMe2": "dimethylamine"}, "about": "Each species is calculated as one molecule in vacuum, in its lowest form found. Molecules are chosen to fill series, and some have never been made.", "series": ["The ions of MCl3(NHMe2), in the gas", "The ions of B(NHMe2)X3, in the gas", "The ions of BCl3L (L neutral), in the gas"], "method": {"structure": "The lowest form found of the neutral, a singlet, from starts that the learned potential OrbMol-v2 proposed. It was relaxed in ωB97X-D3(BJ), in PySCF.", "cross_section": "The binary-encounter-Bethe (BEB) model of Kim and Rudd (Phys. Rev. A 50, 3954), a formula with no fitted constant, on the binding and kinetic energies of Hartree–Fock orbitals from PySCF 2.15.1. Those are in def2-TZVP. The level with the largest share (94%) of the orbital that ωB97X-D3(BJ)'s ion lacks is moved to ωB97M-V's vertical ionisation energy, as is any that lies above that, and the others keep Hartree–Fock's energies, which are often too deep. The rates depend strongly on those levels, so they're rougher than the peak. It's the total over all the ions that a collision gives, but leaves out excitation followed by autoionisation. Orbitals of like energies are listed together. Atoms beyond Ne have that basis uncontracted, and SBKJC core potentials, after Huo and Kim (Chem. Phys. Lett. 319, 576). Ionisation from those cores is left out.", "on_G₀W₀'s_levels": "The same sum, on ωB97X-D3(BJ)'s orbitals in that basis, with their binding energies from PySCF's G₀W₀ (density-fitted, by analytic continuation), and with no level moved. Each estimates a band of the photoelectron spectrum, without spin–orbit coupling, though beyond about 20 eV a real band often breaks up into satellites. Levels that DFT puts deeper than 40 eV only keep DFT's energies, and are marked so. A level's make-up is Löwdin's, in the free atoms' orbitals.", "dipole_and_polarisability": "ωB97M-V without its VV10 term, in PySCF, with all electrons in x2c-TZVPPall and diffuse functions. The polarisability is the electronic part alone, from the dipole in small static fields."}, "checks_against_measurements": ["On 13 measured peak cross sections of main-group molecules (etchants, CO2 and halides of Si, Ga, Ge and Sn), BEB on Hartree–Fock's levels is off by a mean of 1.54 Å² (20.6%), and it misses the limits that were set beforehand (20% in values, 50% in their differences, and 85% of those with the right sign). Its mean signed error is -9.8%, and its largest is 3.71 Å². Its differences between related molecules are 38% off, and 10 of the 11 that are clearly not zero have the right sign. On those 13, BEB on G₀W₀'s levels is off by 22.7%, and misses the limits too. On 7 more (alcohols, oxides of nitrogen and C2H2), which are too few to judge, the two are off by 12.5% and 20.6%, or 16.1% and 19.5% with a rough value for SiMe4.", "The rates, and the cross sections away from the peak, aren't checked.", "On 240 measured photoelectron bands up to 20 eV, of 50 small closed-shell molecules with no metal (matched in order), G₀W₀ is off by a mean of 0.24 eV (1.6%) and at most 1.0 eV, which passes the limit of 3% that was set beforehand. On 58 measured first bands of closed shells, many with heavy atoms, G₀W₀ is off by a mean of 0.15 eV (1.3%) and at most 0.5 eV, which passes the limit of 3% that was set beforehand. Radicals' aren't checked.", "On 16 measured polarisabilities (of hydrides, halides, three metallocenes and OsO4), ωB97M-V is off by a mean of 0.31 Å³ (3.6%), which passes the limit of 6% that was set beforehand, as do its trends. It had no case like this one, so this counts as unchecked."], "vertical_ionisation_energy_eV": {"ωB97M-V": 10.25, "PBE0-D3(BJ)": 9.87, "r²SCAN-D4": 9.64, "B2GP-PLYP-D3(BJ)": 10.22, "CCSD(T)": 10.39}, "Hartree–Fock_orbitals_[binding_eV,kinetic_eV,electrons]": [[11.1, 25.7, 2, "moved to the ionisation energy"], [11.5, 25.1, 4], [12.2, 28.1, 2], [12.3, 23.7, 4], [14.6, 25.2, 4], [14.9, 31.7, 2], [15.5, 32.6, 2], [16.1, 29.6, 2], [16.4, 27.6, 2], [17.4, 25.7, 2], [18.2, 34.9, 2], [19.7, 33.0, 2], [21.0, 31.7, 2], [25.6, 37.5, 2], [27.4, 36.5, 2], [28.9, 15.7, 4], [30.3, 16.2, 2], [35.8, 46.7, 2], [210.1, 297.0, 2], [307.5, 435.9, 4], [426.6, 601.9, 2]], "BEB_cross_section_Å²": {"12 eV": 0.345, "15 eV": 2.21, "20 eV": 6.29, "30 eV": 12.3, "50 eV": 17.5, "70 eV": 18.6, "100 eV": 18.0, "200 eV": 14.2, "500 eV": 8.22, "1000 eV": 4.96}, "its_peak": {"eV": 74, "Å²": 18.6}, "BEB_rate_coefficient_for_Maxwellian_electrons_m³_per_s": {"kT = 2 eV": {"value": 3.2e-16, "with_the_methods'_highest_and_lowest_ionisation_energies": [3.1e-16, 3.8e-16]}, "kT = 3 eV": {"value": 3e-15, "with_the_methods'_highest_and_lowest_ionisation_energies": [3e-15, 3.3e-15]}, "kT = 5 eV": {"value": 2.2e-14, "with_the_methods'_highest_and_lowest_ionisation_energies": [2.2e-14, 2.3e-14]}, "kT = 10 eV": {"value": 1.2e-13, "with_the_methods'_highest_and_lowest_ionisation_energies": [1.2e-13, 1.3e-13]}}, "on_G₀W₀'s_levels": {"G₀W₀_levels_[binding_eV,kinetic_eV,electrons,make-up]": [[10.5, 26.0, 2, "99% Cl 3p"], [10.9, 25.3, 4, "98% Cl 3p"], [11.5, 28.8, 2, "82% Cl 3p"], [11.6, 23.8, 4, "98% Cl 3p"], [13.7, 25.8, 4, "70% Cl 3p"], [14.0, 32.2, 2, "23% H 1s, 22% C 2p"], [14.7, 32.8, 2, "54% C 2p, 34% H 1s"], [15.2, 29.6, 2, "41% C 2p, 30% H 1s"], [15.5, 28.0, 2, "58% C 2p, 34% H 1s"], [16.1, 26.1, 2, "43% Cl 3p, 20% C 2p"], [17.0, 35.9, 2, "41% C 2p, 32% N 2p"], [18.2, 33.6, 2, "31% C 2p, 29% N 2p"], [19.2, 32.0, 2, "45% N 2p, 20% C 2p"], [23.0, 38.2, 2, "33% H 1s, 29% C 2s"], [24.3, 36.9, 2, "43% C 2s, 27% H 1s"], [24.4, 15.4, 2, "79% Cl 3s"], [24.4, 17.1, 2, "71% Cl 3s"], [25.5, 16.6, 2, "70% Cl 3s"], [30.9, 47.4, 2, "48% N 2s"], [189.3, 296.6, 2, "100% B 1s", "DFT's"], [281.4, 435.5, 4, "99% C 1s", "DFT's"], [395.3, 601.4, 2, "100% N 1s", "DFT's"]], "BEB_cross_section_Å²": {"12 eV": 0.617, "15 eV": 2.96, "20 eV": 7.68, "30 eV": 14.4, "50 eV": 19.9, "70 eV": 20.8, "100 eV": 20.0, "200 eV": 15.6, "500 eV": 8.96, "1000 eV": 5.39}, "its_peak": {"eV": 70, "Å²": 20.8}, "BEB_rate_coefficient_for_Maxwellian_electrons_m³_per_s": {"kT = 2 eV": 4.3e-16, "kT = 3 eV": 3.9e-15, "kT = 5 eV": 2.7e-14, "kT = 10 eV": 1.4e-13}, "agreement": "Its first level, at 10.48 eV, is 2% above ωB97M-V's vertical ionisation energy. Its peak is 12% above that on Hartree–Fock's levels, and its rate at kT = 3 eV is 28% above theirs."}, "in_ωB97M-V": {"dipole_moment_D": 6.49, "mean_polarisability_Å³": 13.5}, "atoms_in_ωB97X-D3(BJ)_Å": "B 0.000 0.000 0.000; Cl 0.219 -1.715 -0.591; Cl -1.658 0.683 -0.391; Cl 1.316 1.131 -0.596; C -0.958 -0.807 2.289; N 0.115 -0.019 1.626; C 1.449 -0.446 2.124; H -1.933 -0.442 1.952; H -0.841 -1.857 1.992; H -0.863 -0.709 3.379; H -0.016 0.962 1.875; H 1.474 -0.362 3.220; H 2.222 0.185 1.673; H 1.609 -1.488 1.822", "run_times": ["ωB97X-D3(BJ) relaxations of a neutral species, with its vibrations, and its single points in four functionals and with spin–orbit coupling, and its ions at that structure, its Hartree–Fock orbitals and its dipole in small fields, in PySCF (14 atoms): 585 s on 8 vCPUs (AMD EPYC).", "ωB97X-D3(BJ) single points of a neutral and its cation, with the neutral's Hartree–Fock orbitals and G0W0 levels, in PySCF (14 atoms): 124 s on 8 vCPUs (Intel Xeon)."]}